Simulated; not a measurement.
{"formula": "SrGaGeH", "space_group": "P3m1", "property": "Raman spectrum", "method": {"name": "harmonic modes at Γ, from force constants, Born charges and Raman tensors by perturbation theory in r²SCAN, with Placzek's formula for a powder's areas at 532 nm and 300 K, off resonance", "program": "The DFT code, with our own scripts for the modes, their symmetries and their areas", "known_error": "In our tests on 40 insulators, half of 110 measured Raman lines were met within 1.4%, and nine in ten within 7%; the line of largest area was the one that is measured strongest in 8 of 10 crystals (whose spectra we took from memory), and no efficiency was set against a measured one."}, "notes": ["Strongest means of largest area. Widths aren't calculated, and a narrow line may stand taller.", "Only a few kinds of bond are examined in naming a mode's motion, so it may also stretch others.", "Stability away from Γ wasn't calculated."], "caution": "Some of these results are doubtful; see the notes after them.", "values": {"lines_allowed_by_symmetry": 6, "strongest_line_cm-1": 250, "strongest_line_percent_of_area": 73, "strongest_line_efficiency_1e-9_per_cm_per_sr": 10000, "total_efficiency_1e-9_per_cm_per_sr": 14000, "lines": [{"frequency_cm-1": 116, "symmetry": "E", "area_percent_of_strongest": 11, "kinetic_energy_and_motion": "Sr 62%, Ge 20%, Ga 19%"}, {"frequency_cm-1": 125, "symmetry": "A1", "area_percent_of_strongest": 5, "kinetic_energy_and_motion": "Sr 58%, Ge 36%"}, {"frequency_cm-1": 163, "symmetry": "A1", "area_percent_of_strongest": 16, "kinetic_energy_and_motion": "Ga 63%, Ge 33%; shifts GaH groups"}, {"frequency_cm-1": 250, "symmetry": "E", "area_percent_of_strongest": 100, "kinetic_energy_and_motion": "Ga 51%, Ge 49%; stretches Ga–Ge"}, {"frequency_cm-1": 843, "symmetry": "E", "area_percent_of_strongest": "<1", "kinetic_energy_and_motion": "H 99%; turns GaH groups"}, {"frequency_cm-1": 1199, "symmetry": "A1", "area_percent_of_strongest": 4, "kinetic_energy_and_motion": "H 99%; stretches Ga–H"}], "optical_modes_by_where_symmetry_allows_them": {"Raman and infrared": "3A1 + 3E"}, "mean_electronic_permittivity": 13.41}, "structure": {"cell": {"a": 4.212, "c": 4.993}, "sites": [["Sr", "1a", 0, 0, 0], ["Ga", "1b", "1/3", "2/3", 0.4447], ["Ge", "1c", "2/3", "1/3", 0.562], ["H", "1b", "1/3", "2/3", 0.0981]], "relaxed_in": "r²SCAN", "starting_structure": "a calculated one from the Materials Project"}, "ground_state": {"method": "r²SCAN", "program": "dft", "energy_above_hull_meV_per_atom": 0, "magnetic_order": "none"}, "notes_on_the_results": {"notes": ["With a least direct gap of only 0.97 eV in r²SCAN, the Raman strengths are rough, and in our test a gap of 1.2 eV gave ZnO the wrong strongest line. They grow fast as a gap narrows, so any error in the gap shows in them, and a laser of 2.33 eV that is near the real gap, or above it, gives other strengths, by resonance.", "Polar modes are given at their transverse frequencies, with only the Raman area that is scattered within about 15 cm⁻¹ of those. Their longitudinal and oblique waves scatter at other frequencies, up to 1292 cm⁻¹, and are left out of the lines, the total and the shares.", "The remaining notes are on the crystal's structure and ground state.", "At its size, the gap in r²SCAN is typically 20 to 40% too narrow, by our tests, and can be under half the real one."]}, "run_times": {"this_property": ["r²SCAN DFPT Γ-point phonons, permittivity and Born charges with their ground state (4 atoms, 448 k-points, 1,089-point k-mesh for the density and further k-points of its own for the field's response): 49 s on 16 vCPUs (AMD EPYC).", "r²SCAN DFPT Raman tensors and χ⁽²⁾ with their ground state (4 atoms, 180 k-points, 1,859-point k-mesh for the density and further k-points of its own for the field's response): 5.9 min on 16 vCPUs (Intel Xeon).", "Together these used 1.8 vCPU-hours."]}}